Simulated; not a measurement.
{"formula": "Y2Ni6B", "space_group": "R-3m", "property": "optical response and colour of a metal", "method": {"name": "r²SCAN", "program": "dft", "known_error": "In our tests on 21 metals, its reflectance near 633 nm missed the measured one by 4 percentage points in the median, but by 19 to 28 in copper, TiN and AuAl₂, and in an earlier test by 38 in VN."}, "notes": ["The spectrum is that of independent particles, without local fields or spin–orbit coupling. The free electrons' damping isn't calculated, but taken as 0.1 eV. The transitions between bands are smeared by 0.1 eV, and their lifetimes, which would smooth peaks and dips, are left out.", "A reflectance is a flat surface's at normal incidence, and the colour is that of its mirror reflection in daylight. They and ε are means over polarisations. The film is free-standing and has that mean ε, and the sunlight is AM1.5G. The sphere is far smaller than the wavelength, and a value for a range is a mean over photon energy.", "The lowest plasmon is taken as the first energy at which ε₁ rises through zero with an ε₂ under 2, or under 5 if that zero is sharp. The strongest peak of energy loss can lie far higher. Over 8 eV ε₁ often grazes zero, so the plasmon can be many eV wide, and another zero could have counted. Its energy hasn't been tested against measurement."], "structure": {"cell": {"a": 5.391, "c": 13.979}, "sites": [["Y", "6c", 0, 0, 0.2567], ["Ni", "18h", 0.1635, 0.8365, 0.5753], ["B", "3a", 0, 0, 0]], "relaxed_in": "r²SCAN", "starting_structure": "a calculated one from the Alexandria database"}, "values": {"unscreened_plasma_energy_of_free_electrons_eV": 2.86, "least_unscreened_plasma_energy_over_polarisations_eV": 2.59, "polarisation_of_plasmon_and_onset": "along c", "lowest_plasmon_eV": 13.91, "interband_onset_eV": null, "reflectance_percent": {"450 nm": 51, "550 nm": 57, "633 nm": 58, "650 nm": 57}, "permittivity_at_633_nm": {"ε1": 2.2, "ε2": 28}, "interband_ε2": {"0.5 eV": 77, "0.75 eV": 37, "1 eV": 31, "1.25 eV": 27, "1.5 eV": 28, "2 eV": 27, "3 eV": 14, "5 eV": 5.7}, "colour_CIELAB": {"L*": 80, "a*": 0, "b*": 6, "C*": 6}, "sunlight_absorbed_by_an_opaque_piece_percent": 43, "daylight_through_a_10_nm_film_percent": 20, "width_of_hyperbolic_range_eV": 0.0, "absorption_of_a_small_sphere_in_water_um2_per_um3": {"400 to 700 nm": 14, "700 to 1350 nm": 4.4}, "mean_interband_ε2_from_800_to_2500_nm": 37}, "ground_state": {"method": "r²SCAN", "program": "dft", "energy_above_hull_meV_per_atom": 79, "magnetic_order": "none"}, "notes_on_the_results": {"notes": ["The free electrons' plasma energy is 2.86 eV (2.6 across c and 3.3 along c). The plasmon is given for light polarised along c, where the crystal conducts best. That polarisation's ε₁ first rises through zero at 0.28 eV, but with an ε₂ of 88 that is too damped to count as a plasmon. The lowest zero that is sharp, or has little loss, is the plasmon at 13.91 eV.", "Up to 8 eV, the mean ε₂ of the transitions between bands has a local peak of 77 at 0.5 eV. For light polarised along c, the ε₂ of the transitions between bands is already over 1 at 0.3 eV, the lowest energy that is looked at, so no onset is given. A clear window, in which it stays under 1 just above the plasmon, is looked for only where the plasmon lies under 5 eV.", "At 633 nm, depending on the polarisation, it reflects 57% across c and 59% along c, a contrast of 2 points.", "The absorption of a small sphere of it in water has no strong, clear peak between 0.5 and 5 eV, but rises to 92 μm² per μm³ by 5 eV. The sphere's plasmon needs ε₁ near −3.5 and a small ε₂.", "From 0.54 eV to 1.35 eV, ε₁ is negative for one polarisation and positive for another, and that is the widest of several such stretches. But to count as hyperbolic it has to be larger in size than ε₂ in both, and no such range is 0.05 eV wide. Within that stretch it comes nearest at 0.88 eV, where ε is 19 + 30i across c and −23 + 38i along c."]}, "run_times": {"this_property": ["r²SCAN single point with independent-particle optics (9 atoms, 8×8×8 k-mesh, 145 bands, k·p interpolation between the k-points): 98 s on 4 vCPUs (Intel Xeon)."]}}